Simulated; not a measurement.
{"formula": "Cu5Au4", "space_group": "P-1", "property": "Bader charges", "method": {"name": "r²SCAN, with Bader's analysis of the density", "program": "our DFT code", "known_error": "In our tests on over 100 crystals, our DFT code's and VASP's mean charges of an element differed by 0.01 e in the median, and by about 0.3 e at most, in perchlorates, where our DFT code's match a calculation with all the electrons."}, "notes": ["A Bader charge is not an oxidation state: in a salt it's usually smaller, and in an alloy it also counts how the atoms share the space.", "Our own script averages the atoms' charges, and gives any maximum of the density on a bond between two like atoms of a non-metal or metalloid to those atoms.", "Electrons between the atoms, as in an electride, count as an atom's unless the density has a maximum there.", "The values leave out spin–orbit coupling."], "caution": "The crystal's structure or ground state is in some doubt; see the notes after the results.", "structure": {"cell": {"a": 4.637, "b": 4.822, "c": 6.069, "alpha": 74.8, "beta": 83.36, "gamma": 81.81}, "sites": [["Cu", "1a", 0, 0, 0], ["Cu", "2i", 0.1106, 0.5605, 0.7874], ["Cu", "2i", 0.225, 0.1014, 0.5596], ["Au", "2i", 0.2995, 0.6663, 0.3511], ["Au", "2i", 0.4386, 0.2204, 0.1186]], "relaxed_in": "r²SCAN", "starting_structure": "a calculated one from the Alexandria database"}, "values": {"mean_charges_e": {"Cu": 0.28, "Au": -0.34}, "mean_basin_volumes_Å3": {"Cu": 11.5, "Au": 17.9}}, "ground_state": {"method": "r²SCAN", "program": "our DFT code", "energy_above_hull_meV_per_atom": 40, "magnetic_order": "none"}, "notes_on_the_results": {"notes": ["The remaining notes are on the crystal's structure and ground state.", "Another structure of this formula, one from Alexandria in space group I4/mmm, lies 30 meV per atom below the crystal."]}, "run_times": {"this_property": ["Our DFT code, r²SCAN single point with Bader charges (9 atoms, 720 k-points): 67 s on 16 vCPUs (Intel Xeon)."]}}